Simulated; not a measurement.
{"formula": "AgHgPS3", "space_group": "Cc", "property": "band gap", "method": {"name": "HSE06, without phonons or spin–orbit coupling, but for the values that name the coupling", "program": "dft", "known_error": "In our tests on 80 compounds of Cu or Ag, HSE06 missed the measured gap by 0.35 eV on average, and was usually too narrow."}, "notes": ["HSE06's band edges were sought on its k-mesh, at points where the ground state's bands lie at or near their edges, and where its own levels pointed to a narrower gap. So a place that symmetry doesn't fix is usually taken from those bands, and is only rough.", "The change that spin–orbit coupling makes to the gap is from HSE06 made self-consistent with it.", "Coordinates of k are in the reciprocal axes of the conventional cell."], "values": {"band_gap_eV": 2.0, "gap_type": "indirect", "valence_top_at": "near k = (0.18, 1, 0.28)", "conduction_bottom_at": "Γ", "least_direct_gap_eV": 2.23, "least_direct_gap_at": "Γ", "band_gap_with_spin_orbit_eV": 2.0, "least_direct_gap_with_spin_orbit_eV": 2.23}, "structure": {"cell": {"a": 6.51, "b": 11.198, "c": 7.846, "beta": 111.96}, "sites": [["Ag", "4a", 0, 0.0302, 0], ["Hg", "4a", 0.0207, 0.3158, 0.5349], ["P", "4a", 0.0334, 0.3585, 0.0636], ["S", "4a", 0.3838, 0.3779, 0.187], ["S", "4a", 0.4285, 0.0068, 0.1793], ["S", "4a", 0.4679, 0.2772, 0.7287]], "relaxed_in": "r²SCAN", "starting_structure": "a calculated one from the Alexandria database"}, "ground_state": {"method": "r²SCAN", "program": "dft", "energy_above_hull_meV_per_atom": 52, "band_gap_eV": 1.43, "band_gap_with_spin_orbit_eV": 1.43, "magnetic_order": "none"}, "run_times": {"this_property": ["HSE06 single point with band energies, 2 runs (12 atoms): 7 s (18 k-points, bands at 1 k-point) and 22 s (63 k-points, bands at 7 k-points) on 16 vCPUs (AMD EPYC).", "HSE06+SOC single point with band energies (12 atoms, 18 k-points, bands at 1 k-point): 42 s on 16 vCPUs (AMD EPYC).", "Together these used 19 vCPU-minutes."]}}